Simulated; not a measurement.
{"formula": "SrY3Ir", "space_group": "P2_1/m", "property": "Bader charges", "method": {"name": "r²SCAN, with Bader's analysis of the density", "program": "our DFT code", "known_error": "In our tests on over 100 crystals, our DFT code's and VASP's mean charges of an element differed by 0.01 e in the median, and by about 0.3 e at most, in perchlorates, where our DFT code's match a calculation with all the electrons."}, "notes": ["Sites are numbered by element in the order of the structure's list, and are given only where an element's atoms differ by 0.05 e or more.", "A Bader charge is not an oxidation state: in a salt it's usually smaller, and in an alloy it also counts how the atoms share the space.", "Our own script averages the atoms' charges, and gives any maximum of the density on a bond between two like atoms of a non-metal or metalloid to those atoms.", "The values leave out spin–orbit coupling."], "caution": "Some of these results are doubtful; see the notes after them.", "structure": {"cell": {"a": 9.276, "b": 3.795, "c": 9.431, "beta": 104.27}, "sites": [["Sr", "2e", 0.1948, 0.25, 0.025], ["Y", "2e", 0.5913, 0.25, 0.2149], ["Y", "2e", 0.664, 0.25, 0.5908], ["Y", "2e", 0.977, 0.25, 0.345], ["Ir", "2e", 0.2345, 0.25, 0.5895]], "relaxed_in": "r²SCAN", "starting_structure": "a calculated one from the Open Quantum Materials Database"}, "values": {"mean_charges_e": null}, "ground_state": {"method": "r²SCAN", "program": "our DFT code", "energy_above_hull_meV_per_atom": 86, "magnetic_order": "ferrimagnetic", "kind_of_order_is_decided_in_this_method": false}, "notes_on_the_results": {"notes": ["A run for this analysis departs from the ground state's: a moment differs by 0.21 μB. So one of the two isn't converged, or they are in different states. For that reason its figures, which follow, don't count as the crystal's values.", "Bader charges, in e, as each element's mean: Sr +0.87, Y +0.74 and Ir −3.08.", "Where an element's atoms differ, their charges by site are: Y1 +0.37, Y2 +0.91 and Y3 +0.94.", "The atoms' regions have mean volumes, in Å³, of: Sr 28.6, Y 30.5 and Ir 40.9.", "The remaining notes are on the crystal's structure and ground state.", "The magnetic order is undecided, since a rougher run with opposed spins, which are slight within the atomic spheres, ended near or below parallel spins and wasn't followed up. DFT often gives a metal weak moments that the real one lacks, so this one's may not be real."]}, "run_times": {"this_property": ["Our DFT code, r²SCAN single point with Bader charges, 2 runs (10 atoms, 294 k-points, spin-polarised): 3.0 to 9.1 min each on 16 vCPUs (AMD EPYC)."]}}